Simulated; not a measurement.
{"formula": "CdCo(AsO4)(OH)", "space_group": "Pnma", "property": "lattice thermal conductivity", "of": {"temperature_K": 300}, "method": {"name": "the phonons' Boltzmann equation with three-phonon, four-phonon and isotope scattering but none by spins, and wave-like tunnelling between branches, on forces from r²SCAN+U", "program": "The DFT code, phono3py 4.13 and FourPhonon 1.3, with our own scripts for the force constants", "known_error": "In our tests near 300 K, some in PBEsol, crystals that were too anharmonic for this method or had imaginary modes came out at 0.3 to 4 times the measured value."}, "notes": ["The crystal is taken as perfectly ordered, and any mixing of its elements on one kind of site, as in a solid solution, would usually lower the conductivity, and greatly if their masses differ widely.", "The forces are those of the antiferromagnetic state that was calculated, at 0 K. Heat that the spins carry is left out, and so is their scattering of phonons. That scattering would lower the lattice's part, above all where the spins are disordered. In our test at 300 K, MnF₂, MnO and MnTe, and NiO and Fe₂O₃ with a U, came out at 0.7 to 1.4 times their measured conductivities, but Cr₂O₃ at 3.4 times.", "Wavevectors q are in the reciprocal axes of the conventional cell.", "The remaining notes are on the crystal's structure and ground state.", "In our tests on oxides, the gap in r²SCAN with a U missed measured ones by 0.5 eV on average, and was about as often too wide as too narrow.", "r²SCAN+U can choose the wrong magnetic order, or give one to a crystal that really has none."], "caution": "Some of these results are doubtful; see the notes after them.", "values": {"conductivity_W_per_m_K": null}, "structure": {"cell": {"a": 7.581, "b": 6.078, "c": 8.724}, "sites": [["Cd", "4c", 0.1335, 0.25, 0.3257], ["Co", "4a", 0, 0, 0], ["H", "4c", 0.2634, 0.25, 0.0359], ["As", "4c", 0.1301, 0.25, 0.6729], ["O", "4c", 0.1437, 0.25, 0.0781], ["O", "4c", 0.314, 0.25, 0.5582], ["O", "4c", 0.469, 0.25, 0.9607], ["O", "8d", 0.1217, 0.0163, 0.7797]], "relaxed_in": "r²SCAN+U (U = 2.3 eV on Co)", "starting_structure": "a calculated one from the Materials Project"}, "ground_state": {"method": "r²SCAN+U", "program": "dft", "energy_above_hull_meV_per_atom": 0, "magnetic_order": "antiferromagnetic"}, "notes_on_the_results": {"notes": ["Those differ slightly, which adds to the error of any difference between the runs, and can by itself fail a check.", "The conductivity isn't settled, since the calculation gives its phonons a mean width of 9.6% of their frequencies, which is too wide for the method, whose limit is 8%. That width may be the method's error, since the crystal has stiff bonds, with phonons up to 3437 cm⁻¹, and where such bonds swing, as in a molecular ion, this method can overstate four-phonon scattering. Without four-phonon scattering, whose calculated rates are unsure once they are so high, the mean width would be 6.4%. The fitted force constants give no imaginary phonon.", "The solution itself came to 0.93 W/(m K), as a mean over directions. That and the figures below may be far off, and count as no values. In our tests, crystals that were too anharmonic mostly came out at 0.4 to 0.9 times their measured conductivities, but CuI at 4 times. The force constants were fitted to the forces in 40 randomly displaced supercells, with Born charges found by perturbation theory with PBEsol+U, on the crystal as relaxed in that, with a U of 3.32 eV on Co.", "By direction, the solution came to 0.83 W/(m K) along a, 0.84 along b and 1.13 along c.", "The heat capacity is 2.60 MJ/(m³ K). In displacements as large as classical thermal motion's, the cubic forces are 17% of the harmonic ones. The strongest bonds set that figure, which says little of a loosely held atom. Over all the modes, most of which carry little heat, the phonons' widths are on average 9.6% of their frequencies, and would be 6.4% without four-phonon scattering. Four-phonon collisions make 28% of the scattering of those that carry the heat.", "Half of the heat is carried by phonons below 102 cm⁻¹, and nine tenths below 387, in a spectrum that reaches 3437 and whose widest gap runs from 994 to 3392. Half is carried by free paths of over 0.71 nm, in modes that hold 5.1% of the heat capacity. Half is carried by phonons that are faster than 1.5 km/s, and half by those that live longer than 0.53 ps. These medians follow whichever modes still carry the heat, so more scattering can raise them.", "By frequency, in steps of 50 cm⁻¹ from zero, the shares of the heat are 33, 16, 12, 11, 8, 4, 3, 4, 3 and 3%, with 3% above 500. By branch, counted from the lowest at each wavevector, the first 6 carry 5, 6, 8, 1, 10 and 7%, and the other 102 together 62%.", "These are the 8 modes with the largest shares of the heat on this mesh of 125 wavevectors, each with its number of equivalent wavevectors, its frequency, speed and lifetime, and their joint share: branch 6 at q = (0, 0, 1/5), ×2, 49 cm⁻¹, 5.4 km/s, 3.3 ps, 5.4%; branch 3 at q = (1/5, 0, 1/5), ×4, 37 cm⁻¹, 2.9 km/s, 5.0 ps, 4.8%; branch 5 at q = (1/5, 0, 0), ×2, 46 cm⁻¹, 4.5 km/s, 2.9 ps, 4.2%; branch 1 at q = (0, 0, 1/5), ×2, 20 cm⁻¹, 2.3 km/s, 8.4 ps, 2.5%; branch 2 at q = (1/5, 0, 0), ×2, 24 cm⁻¹, 2.6 km/s, 3.7 ps, 1.8%; branch 7 at q = (0, 1/5, 1/5), ×4, 62 cm⁻¹, 3.2 km/s, 1.3 ps, 1.8%; branch 2 at q = (0, 1/5, 0), ×2, 30 cm⁻¹, 2.4 km/s, 3.2 ps, 1.7%; branch 2 at q = (0, 0, 1/5), ×2, 20 cm⁻¹, 2.4 km/s, 4.5 ps, 1.5%. The modes nearest Γ also stand for the longer waves that the mesh misses, so their shares, and those of the lowest frequencies, depend on the mesh. The four-phonon rates are sampled at random, so the lifetime and share of a mode that is scattered mostly that way can be far off.", "It would be 27% higher without four-phonon scattering, 1% higher with one isotope of each element, and the same by relaxation times, which treat every collision as resisting the flow. Tunnelling between modes gives 56% of it, or 0.52 W/(m K), which is left out of the shares of the heat above. Our own correction for the longest sound waves, which phono3py's mesh samples poorly, gives 5% of the conductivity. In grains of 100 nm, whose walls scatter every phonon, it is 0.91 W/(m K), or 98% as much. That includes 0.52 W/(m K) of tunnelling, which was calculated again with the walls' scattering added to the modes' widths. Of the heat in those grains, tunnelling aside, half is carried below 110 cm⁻¹ and nine tenths below 392, and the lowest three branches carry 19%. With tunnelling, the conductivity within such a grain is 0.81 W/(m K) along a, 0.83 along b and 1.10 along c. Tunnelling isn't calculated again for the mean values without four-phonon scattering and with one isotope of each element, but is held at 0.52 W/(m K).", "By the fitted force constants, the lowest optical mode at Γ is 33 cm⁻¹, moving the atoms mostly along b, with 88% of its kinetic energy on Cd; and the lowest mode of the waves that double the cell, at q = (1/2, 0, 1/2), is 32 cm⁻¹, moving the atoms mostly along b, with 89% of its kinetic energy on Cd. Under 40 cm⁻¹ the fit can be off by tens of cm⁻¹, and can hide a weak instability. A mode can be low because its atoms are heavy, so these shares needn't show which atom is held most loosely.", "At 300 K its phonons are strongly damped. Heat then also shifts their frequencies, which is left out, and can change the value by a third or more. The widths and the four-phonon share may be too high, and the conductivity too low, since the crystal has stiff bonds, with phonons up to 3437 cm⁻¹, and where such bonds swing, as in a molecular ion, this method can overstate four-phonon scattering. Hydrogen's zero-point motion is large, and its effect on the force constants is left out. In our test, r²SCAN gave LiH 1.5 times its measured conductivity, and NaH 3 times a pressed pellet's.", "A separate calculation of its harmonic spectrum, by frozen waves, found no imaginary mode at its own wavevectors."]}, "run_times": {"this_property": ["Drawing of randomly displaced supercells: 3 s on 4 vCPUs (Intel Xeon).", "r²SCAN+U single point, 40 runs (spin-polarised): from 1.8 min (144 atoms, 4 k-points) to 25 min (180 atoms, 4 k-points) on 16 vCPUs, summing to 5.1 h.", "r²SCAN+U single point, with its SCF unconverged, 3 runs (180 atoms, spin-polarised): from 58 min (6 k-points) to 3.2 h (9 k-points) on 16 vCPUs, summing to 6.0 h.", "r²SCAN+U single point, 3 runs (180 atoms, spin-polarised): from 2.4 h (6 k-points) to 4.2 h (9 k-points) on 32 vCPUs (Intel Xeon), summing to 9.6 h.", "r²SCAN+U single point (180 atoms, 6 k-points, spin-polarised): 71 min on 16 vCPUs (Intel Xeon).", "PBEsol+U single point, 2 runs (36 atoms, 24 k-points, spin-polarised): 50 to 63 s each on 4 vCPUs (Intel Xeon).", "PBEsol+U single point (36 atoms, 120 k-points, spin-polarised): 27 s on 16 vCPUs (AMD EPYC).", "PBEsol+U search for the lowest filling of the orbitals (36 atoms, 8 k-points, spin-polarised, light settings): 4.3 min on 4 vCPUs (Intel Xeon).", "PBEsol+U relaxation (36 atoms, 24 k-points, spin-polarised, 6 steps): 22 s on 16 vCPUs (AMD EPYC).", "PBEsol+U single point with band energies, 2 runs (36 atoms, 120 k-points, spin-polarised): 25 s (bands at 21 k-points) and 71 s (bands at 67 k-points) on 16 vCPUs.", "PBEsol+U DFPT permittivity and Born charges with their ground state (36 atoms, 60 k-points, further k-points of its own for the field's response, spin-polarised): 8.9 min on 16 vCPUs (AMD EPYC).", "phono3py and FourPhonon, phonon Boltzmann transport with three-phonon scattering and randomly sampled four-phonon processes, after a fit of force constants to given forces (36 atoms, 125 three-phonon q-points): 6.4 min on 16 vCPUs (AMD EPYC).", "Together these used 509 vCPU-hours."]}}